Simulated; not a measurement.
{"formula": "MnO", "space_group": "R-3m", "property": "relaxed structure and ground state", "method": {"name": "rVV10", "program": "VASP 6.6.1", "in_general": "The crystal is relaxed with density functional theory in VASP, a plane-wave PAW code, using rVV10, a nonlocal van der Waals functional, with spin. DFT starts from a learned potential's guess (PET-MAD or PET-OMat) where that lies near the starting structure, and from the starting structure too where the guess goes far. A few collinear magnetic orders are tried wherever a moment survives, and the relaxation keeps the starting symmetry unless such an order lowers it. All this is at 0 K, for perfectly ordered crystals, without zero-point energy, spin–orbit coupling or a Hubbard U. VASP gives the energies, forces and stresses, and our own optimiser moves the atoms and the cell, with the stress corrected for the finite cutoff.", "caveats": ["This functional's exchange is a GGA's, which makes a magnetic insulator's gap far too narrow, or closes it. In our test rev-vdW-DF2 gave NiCl₂ 1.0 eV, where HSE06 gave 4.2."]}, "notes": ["This functional's exchange is a GGA's, which makes a magnetic insulator's gap far too narrow, or closes it. In our test rev-vdW-DF2 gave NiCl₂ 1.0 eV, where HSE06 gave 4.2."], "structure": {"cell": {"a": 3.195, "c": 7.458}, "sites": [["Mn", "3a", 0, 0, 0], ["O", "3b", 0, 0, 0.5]], "relaxed_in": "rVV10", "starting_structure": "a measured one from the Crystallography Open Database", "before_relaxation": {"space_group": "Fm-3m", "cell": {"a": 4.446}, "sites": [["Mn", "4a", 0, 0, 0], ["O", "4b", 0.5, 0.5, 0.5]]}}, "values": {"volume_Å3_per_atom": 10.99, "density_g_per_cm3": 5.36, "formation_energy_eV_per_atom": -1.389, "band_gap_eV": 0.8, "least_direct_gap_eV": 1.28, "magnetic_order": "antiferromagnetic", "net_spin_moment_μB_per_formula_unit": 0.0, "largest_atomic_spin_moment_μB": 4.03}, "measured": ["Measured at an unlisted temperature, in space group Fm-3m: a = 4.446 Å (Zhang, Physics and Chemistry of Minerals, 1999; COD 9006658). The relaxed volume is the same. The relaxed crystal is less symmetric than the measured one: its cell's shape differs by strains of up to 3.2%."], "notes_on_the_results": {"notes": ["Relaxed MnO: space group R-3m, 2 atoms in the primitive cell, 10.99 Å³ per atom, 5.36 g/cm³", "The crystal began in space group Fm-3m with 2 atoms in the primitive cell, and lost some of that symmetry.", "Neighbours: Mn has 6 O at 2.22 Å [MnO₆ octahedron]. O has 6 Mn at 2.22 Å. The shortest Mn–Mn distance is 3.10 Å.", "Formation energy: −1.389 eV per atom, from antiferromagnetic γ-Mn (space group I4/mmm, not its usual form) and O₂ molecules.", "Magnetism: antiferromagnetic, with no net moment. Spins are opposed in all of the Mn–Mn pairs at 3.10 Å and in none at 3.19 Å. The spins form alternating (001) layers, 2.5 Å apart. In the usual cubic axes of the undistorted crystal, they are (111) layers. The pairs that O bridges at over 140° are Mn–O–Mn at 4.45 Å (180°), all opposed. The moments within atomic spheres, whose radii are about 0.4 of each atom's shortest bond and so grow with it, are Mn ±4.03 μB.", "This is the lowest state found from six collinear starts. On the structure relaxed from parallel spins, rougher runs with fewer k-points give the states these energies in meV per Mn, by the share of Mn–Mn pairs that are opposed: this order (half at 3.14 Å and all at 4.45 Å), −157; 2/3 at 3.14 Å and 1/3 at 4.45 Å, −124; 2/3 at 3.14 Å and none at 4.45 Å, −85; 1/3 at 3.14 Å and 1/3 at 4.45 Å, −70; parallel, 0. With each relaxed and with the full k-points, this state lies 172 meV per Mn below parallel spins. The list leaves out further states, from −67 up. In the list, the states at −124, −85, −70 and 0 are metals.", "Band gap (rVV10): 0.80 eV, indirect. The least direct gap is 1.28 eV. That is in the zone of the magnetic cell, which is twice as large as the crystal's primitive cell and folds its bands."]}, "run_times": {"this_calculation": ["VASP, rVV10 single point, 11 runs (spin-polarised): from 11 s (2 atoms, 9×9×9 k-mesh, light settings) to 63 s (8 atoms, 256 k-points, light settings) on 16 vCPUs, summing to 5.8 min.", "The learned potential PET-OMat, finite-difference Hessian to precondition DFT's relaxation, 3 runs: from 7 s (2 atoms) to 9 s (4 atoms) on 4 vCPUs (AMD EPYC), summing to 23 s.", "VASP, rVV10 relaxation, 3 runs (spin-polarised): from 45 s (2 atoms, 2,000 k-points, 3 steps) to 1.7 min (4 atoms, 256 k-points, 4 steps) on 16 vCPUs (AMD EPYC), summing to 4.2 min.", "VASP, rVV10 single point with band energies (4 atoms, 500 k-points, bands at 341 k-points, spin-polarised): 65 s on 16 vCPUs (AMD EPYC).", "Together these used 3.0 vCPU-hours."]}}